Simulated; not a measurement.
{"formula": "V2Ru5Ir", "space_group": "Cm", "property": "Bader charges", "method": {"name": "r²SCAN, with Bader's analysis of the density", "program": "our DFT code", "known_error": "In our tests on over 100 crystals, our DFT code's and VASP's mean charges of an element differed by 0.01 e in the median, and by about 0.3 e at most, in perchlorates, where our DFT code's match a calculation with all the electrons."}, "notes": ["Sites are numbered by element in the order of the structure's list, and are given only where an element's atoms differ by 0.05 e or more.", "A Bader charge is not an oxidation state: in a salt it's usually smaller, and in an alloy it also counts how the atoms share the space.", "Our own script averages the atoms' charges, and gives any maximum of the density on a bond between two like atoms of a non-metal or metalloid to those atoms.", "Electrons between the atoms, as in an electride, count as an atom's unless the density has a maximum there.", "The values leave out spin–orbit coupling."], "values": {"mean_charges_e": {"V": 1.17, "Ru": -0.32, "Ir": -0.74}, "charges_of_unlike_sites_e": {"Ru1": -0.25, "Ru2": -0.34, "Ru3": -0.33}, "mean_basin_volumes_Å3": {"V": 9.2, "Ru": 14.7, "Ir": 16.2}}, "structure": {"cell": {"a": 8.565, "b": 5.431, "c": 6.294, "beta": 132.53}, "sites": [["V", "2a", 0, 0, 0], ["V", "2a", 0.4451, 0, 0.3632], ["Ru", "2a", 0.5156, 0, 0.0182], ["Ru", "4b", 0.1851, 0.2484, 0.8605], ["Ru", "4b", 0.2613, 0.2485, 0.5065], ["Ir", "2a", 0.9316, 0, 0.3491]], "relaxed_in": "r²SCAN", "starting_structure": "a calculated one from the Alexandria database"}, "ground_state": {"method": "r²SCAN", "program": "our DFT code", "energy_above_hull_meV_per_atom": 17, "magnetic_order": "none"}, "run_times": {"this_property": ["Our DFT code, r²SCAN single point with Bader charges (8 atoms, 810 k-points): 34 s on 16 vCPUs (Intel Xeon)."]}}